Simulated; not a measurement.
{"formula": "Lu4Hf3O12", "space_group": "P-1", "property": "band gap", "method": {"name": "HSE06, without phonons or spin–orbit coupling, but for the values that name the coupling", "program": "dft"}, "notes": ["The change that spin–orbit coupling makes to the gap is from HSE06 made self-consistent with it.", "HSE06's band edges weren't searched for again with the coupling, so its gap with that may really be narrower."], "caution": "The crystal's structure or ground state is in some doubt; see the notes after the results.", "structure": {"cell": {"a": 6.264, "b": 6.342, "c": 12.571, "alpha": 99.37, "beta": 99.27, "gamma": 99.38}, "sites": [["Lu", "2i", 0.1112, 0.1346, 0.403], ["Lu", "2i", 0.1888, 0.3897, 0.6822], ["Lu", "2i", 0.2014, 0.3893, 0.1817], ["Lu", "2i", 0.3584, 0.6904, 0.9468], ["Hf", "2i", 0.1084, 0.143, 0.9059], ["Hf", "2i", 0.3536, 0.6744, 0.4468], ["Hf", "2i", 0.4931, 0.9942, 0.7478], ["O", "2i", 0.0701, 0.4158, 0.8419], ["O", "2i", 0.0694, 0.8314, 0.9626], ["O", "2i", 0.0886, 0.8195, 0.4623], ["O", "2i", 0.0898, 0.4306, 0.3424], ["O", "2i", 0.1787, 0.0564, 0.7146], ["O", "2i", 0.1824, 0.0387, 0.2037], ["O", "2i", 0.3141, 0.4085, 0.0309], ["O", "2i", 0.3267, 0.4248, 0.5357], ["O", "2i", 0.4216, 0.6944, 0.2908], ["O", "2i", 0.4246, 0.681, 0.7783], ["O", "2i", 0.4279, 0.0813, 0.9066], ["O", "2i", 0.4662, 0.1081, 0.4113]], "relaxed_in": "r²SCAN", "starting_structure": "a calculated one from the Materials Project"}, "values": {"band_gap_eV": 6.14, "gap_type": "direct", "valence_top_at": "Γ", "conduction_bottom_at": "Γ", "least_direct_gap_eV": 6.14, "band_gap_with_spin_orbit_eV": 6.12, "least_direct_gap_with_spin_orbit_eV": 6.12}, "ground_state": {"method": "r²SCAN", "program": "dft", "energy_above_hull_meV_per_atom": 0, "band_gap_eV": 4.9, "band_gap_with_spin_orbit_eV": 4.76, "magnetic_order": "none"}, "notes_on_the_results": {"notes": ["The remaining notes are on the crystal's structure and ground state.", "The ground state's band edges weren't searched for again with spin–orbit coupling, so its gap with that may be too wide."], "on_the_method": {"known_error": "In our tests on 19 crystals other than halides to which it gave over 6 eV, HSE06 missed the measured gap, mostly an edge of absorption, by 0.65 eV on average, and was usually too narrow."}}, "run_times": {"this_property": ["HSE06 single point with band energies (38 atoms, 18 k-points, bands at 9 k-points): 84 s on 32 vCPUs (AMD EPYC).", "HSE06 single point with band energies (38 atoms, 8 k-points, bands at 1 k-point): 44 s on 16 vCPUs (AMD EPYC).", "HSE06+SOC single point with band energies (38 atoms, 8 k-points, bands at 1 k-point): 3.0 min on 32 vCPUs (AMD EPYC).", "Together these used 2.5 vCPU-hours."]}}